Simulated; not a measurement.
{"formula": "Nd8CoGa3", "space_group": "P6_3mc", "property": "Bader charges", "method": {"name": "r²SCAN, with Bader's analysis of the density", "program": "our DFT code", "known_error": "In our tests on ten compounds of lanthanides with 4f in the core, our DFT code's charge on the lanthanide was 0.03 to 0.08 e higher than VASP's, and no other element's differed by more."}, "notes": ["Sites are numbered by element in the order of the structure's list, and are given only where an element's atoms differ by 0.05 e or more.", "A Bader charge is not an oxidation state: in a salt it's usually smaller, and in an alloy it also counts how the atoms share the space.", "Our own script averages the atoms' charges, and gives any maximum of the density on a bond between two like atoms of a non-metal or metalloid to those atoms.", "Electrons between the atoms, as in an electride, count as an atom's unless the density has a maximum there.", "The remaining notes are on the crystal's structure and ground state.", "Nd is calculated as trivalent, with its 4f electrons held in the core, so their moment and levels are left out. Its PAW file is pslibrary's, regenerated with an added f projector that was set by agreement with VASP.", "r²SCAN can give a metal moments that are too large, or that the real one lacks, and can choose the wrong order."], "caution": "The crystal's structure or ground state is in some doubt; see the notes after the results.", "values": {"mean_charges_e": {"Nd": 0.97, "Co": -2.05, "Ga": -1.89}, "charges_of_unlike_sites_e": {"Nd1": 1.0, "Nd2": 0.94, "Nd3": 0.97, "Nd4": 0.96}, "mean_basin_volumes_Å3": {"Nd": 25.0, "Co": 28.1, "Ga": 34.7}}, "structure": {"cell": {"a": 10.408, "c": 7.09}, "sites": [["Nd", "2a", 0, 0, 0], ["Nd", "2b", "1/3", "2/3", 0.1054], ["Nd", "6c", 0.1707, 0.8293, 0.7834], ["Nd", "6c", 0.4629, 0.5371, 0.4854], ["Co", "2b", "1/3", "2/3", 0.7179], ["Ga", "6c", 0.1643, 0.8357, 0.2366]], "relaxed_in": "r²SCAN", "starting_structure": "a calculated one from the Materials Project"}, "ground_state": {"method": "r²SCAN", "program": "our DFT code", "energy_above_hull_meV_per_atom": 0, "magnetic_order_without_4f_moments": "ferrimagnetic", "kind_of_order_is_decided_in_this_method": false}, "notes_on_the_results": {"notes": ["The remaining notes are on the crystal's structure and ground state.", "The magnetic order is undecided, since the lowest states are too close to rank with confidence."]}, "run_times": {"this_property": ["Our DFT code, r²SCAN single point with Bader charges (24 atoms, 200 k-points, spin-polarised): 3.0 min on 16 vCPUs (AMD EPYC)."]}}